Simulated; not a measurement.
{"formula": "CdZn4Se5", "space_group": "I-4m2", "property": "electric field gradients and quadrupole couplings", "method": {"name": "r²SCAN", "program": "dft", "known_error": "In our tests on 74 crystals, 83 quadrupole couplings of various elements lay typically 10% from the measured ones, and within 25% four times in five, though small ones can be far off."}, "notes": ["The gradients are for atoms at rest. Vzz is the tensor's principal value of largest size. A coupling is the size of eQVzz/h, for the isotope's tabulated quadrupole moment Q (Stone, IAEA, INDC(NDS)-0833, 2021). A site's number counts its element's sites in the structure's order.", "The remaining notes are on the crystal's structure and ground state.", "The gap in r²SCAN is typically 20 to 30% too narrow, by our tests."], "caution": "Some of these results are doubtful; see the notes after them.", "structure": {"cell": {"a": 4.058, "c": 28.981}, "sites": [["Cd", "2a", 0, 0, 0], ["Zn", "4e", 0, 0, 0.2019], ["Zn", "4e", 0, 0, 0.3944], ["Se", "2c", 0, 0.5, 0.25], ["Se", "4f", 0, 0.5, 0.0578], ["Se", "4f", 0, 0.5, 0.6538]], "relaxed_in": "r²SCAN", "starting_structure": "a calculated one from the Materials Project"}, "values": {"sites": {"Cd": {"Vzz_1e21_V_per_m2": -4.81, "asymmetry": 0.0}, "Zn1": {"Vzz_1e21_V_per_m2": 0.49, "asymmetry": 0.05, "Vzz_axis": "along c", "isotope": "67Zn", "quadrupole_coupling_size_MHz": 1.45, "highest_NQR_line_MHz": 0.433}, "Zn2": {"Vzz_1e21_V_per_m2": 0.45, "asymmetry": 0.89, "Vzz_axis": "along c", "isotope": "67Zn", "quadrupole_coupling_size_MHz": 1.34, "highest_NQR_line_MHz": 0.361}, "Se1": {"Vzz_1e21_V_per_m2": -1.12, "asymmetry": 0.0}, "Se2": {"Vzz_1e21_V_per_m2": -4.86, "asymmetry": 0.34}, "Se3": {"Vzz_1e21_V_per_m2": -1.27, "asymmetry": 0.19}}}, "ground_state": {"method": "r²SCAN", "program": "dft", "energy_above_hull_meV_per_atom": 9, "magnetic_order": "none"}, "notes_on_the_results": {"notes": ["Where the asymmetry is near 1, Vzz's sign and axis say little.", "The remaining notes are on the crystal's structure and ground state.", "Learned potentials relaxed some other structures of this formula and put them higher, and DFT didn't calculate them, so one may still be lower."]}, "run_times": {"this_property": ["r²SCAN single point with electric field gradients (10 atoms, 243 k-points): 10 s on 4 vCPUs (AMD EPYC)."]}}